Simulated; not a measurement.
{"formula": "LaV(PO4)2", "space_group": "C2/m", "property": "phonon spectrum", "method": {"name": "harmonic phonons by finite displacements in r²SCAN+U", "program": "Our DFT code for the forces and phonopy 4.13 for the dynamical matrices, with our own scripts for the force constants, their interpolation and the sums", "known_error": "In our tests of r²SCAN, 11 of 136 crystals with a measured structure had an imaginary mode, and in 7 crystals whose lowest mode was at 20i to 73i cm⁻¹, VASP's lay within 9 cm⁻¹ of it. Those tests had phonopy's usual interpolation, and not this one, which hasn't been tested against measurement. It's least sure for the softest sound waves, which it can make too stiff or too soft, above all in layers, chains or molecules."}, "notes": ["The force constants are from frozen waves at 6 distinct wavevectors, on a superlattice that is at least 10 Å across.", "The LO–TO splitting is from Born charges and ε∞ found by perturbation theory in our DFT code with PBEsol+U, on the crystal as relaxed in PBEsol+U, with a U of 2.4 eV on V, so the longitudinal modes and the highest frequency are less sure than the rest.", "The optical frequencies at Γ are without the shift of the longitudinal modes.", "The zone's boundary is listed only where a wave doubles the cell.", "A negative frequency is an imaginary one.", "Wavevectors q are in the reciprocal axes of the conventional cell.", "The remaining notes are on the crystal's structure and ground state.", "In our tests on oxides, the gap in r²SCAN with a U missed measured ones by 0.5 eV on average, and was about as often too wide as too narrow.", "r²SCAN+U can choose the wrong magnetic order, or give one to a crystal that really has none.", "With a U, an order of the d orbitals can distort a crystal far more than it really does."], "caution": "Some of these results are doubtful; see the notes after them.", "structure": {"cell": {"a": 8.865, "b": 5.116, "c": 6.794, "beta": 90.98}, "sites": [["La", "2a", 0, 0, 0], ["V", "2c", 0, 0, 0.5], ["P", "4i", 0.3337, 0, 0.2365], ["O", "4i", 0.1713, 0, 0.3073], ["O", "4i", 0.3324, 0, 0.0118], ["O", "8j", 0.0816, 0.2548, 0.6919]], "relaxed_in": "r²SCAN+U (U = 1 eV on V)", "starting_structure": "a calculated one from the Alexandria database"}, "values": {"has_imaginary_modes": true, "most_imaginary_frequency_cm-1": -73, "most_imaginary_at": "q = (0, 0, 1/2)", "highest_frequency_cm-1": 1218, "optical_frequencies_at_gamma_cm-1": [-48, -39, -38, 101, 148, 151, 178, 184, 194, 224, 226, 274, 295, 302, 395, 397, 400, 403, 416, 540, 580, 581, 589, 592, 594, 943, 1003, 1031, 1035, 1044, 1046, 1080, 1140], "highest_longitudinal_frequency_at_gamma_cm-1": 1183, "frequencies_at_zone_boundary_cm-1": {"q = (0, 0, 1/2)": [-73, -71, -46, 99, 100, 106, 107, 112, 150, 151, 153, 157, 231, 240, 285, 312, 320, 390, 393, 403, 409, 451, 572, 573, 590, 594, 597, 601, 941, 1005, 1028, 1038, 1046, 1052, 1142, 1152], "q = (1/2, 1/2, 1/2)": [-62, 55, 91, 120, 143, 147, 161, 165, 178, 188, 212, 231, 256, 272, 282, 285, 321, 351, 373, 401, 406, 450, 538, 560, 578, 588, 592, 634, 1003, 1021, 1027, 1033, 1071, 1073, 1087, 1183], "q = (1, 0, 1/2)": [-61, 58, 92, 122, 144, 144, 166, 168, 169, 194, 221, 242, 253, 271, 279, 282, 310, 355, 366, 397, 407, 444, 538, 557, 580, 587, 595, 632, 936, 1007, 1022, 1026, 1067, 1082, 1110, 1193], "q = (1/2, 1/2, 0)": [-28, 35, 90, 102, 103, 109, 157, 179, 194, 206, 231, 246, 250, 258, 293, 293, 312, 347, 370, 400, 428, 430, 544, 559, 565, 602, 606, 616, 1001, 1021, 1028, 1031, 1054, 1068, 1100, 1203], "q = (1, 0, 0)": [-26, 40, 87, 95, 107, 115, 157, 181, 186, 220, 239, 247, 249, 258, 284, 298, 304, 357, 362, 397, 417, 433, 544, 556, 567, 602, 604, 614, 938, 1006, 1024, 1024, 1073, 1084, 1089, 1218]}, "dispersion_cm-1": {"(ζ, 0, 0)": {"ζ = 0": [-48, -38, 0, 0, 0, 89, 101, 148, 151, 178, 184, 195, 224, 226, 274, 302, 380, 396, 397, 400, 403, 416, 540, 580, 581, 592, 594, 598, 943, 1003, 1031, 1038, 1044, 1072, 1140, 1183], "ζ = 1/2*": [-20, 51, 57, 86, 94, 139, 141, 174, 175, 180, 185, 210, 232, 237, 254, 305, 358, 382, 384, 399, 408, 422, 538, 572, 575, 600, 600, 603, 942, 1004, 1027, 1031, 1057, 1079, 1112, 1204], "ζ = 1": [-26, 40, 87, 95, 107, 115, 157, 181, 186, 220, 239, 247, 249, 258, 284, 298, 304, 357, 362, 397, 417, 433, 544, 556, 567, 602, 604, 614, 938, 1006, 1024, 1024, 1073, 1084, 1089, 1218]}, "(0, ζ, 0)": {"ζ = 0": [-48, -39, 0, 0, 0, 84, 103, 148, 151, 178, 185, 194, 224, 226, 274, 295, 390, 395, 397, 400, 410, 416, 540, 580, 581, 589, 592, 599, 943, 1031, 1035, 1044, 1046, 1080, 1140, 1154], "ζ = 1/2*": [-11, 39, 62, 139, 145, 161, 162, 166, 185, 204, 214, 220, 242, 251, 277, 302, 328, 337, 386, 403, 411, 434, 540, 558, 583, 598, 600, 613, 1009, 1018, 1034, 1038, 1042, 1083, 1087, 1198], "ζ = 1": [-26, 40, 87, 95, 107, 115, 157, 181, 186, 220, 239, 247, 249, 258, 284, 298, 304, 357, 362, 397, 417, 433, 544, 556, 567, 602, 604, 614, 938, 1006, 1024, 1024, 1073, 1084, 1089, 1218]}, "(0, 0, ζ)": {"ζ = 0": [-48, -39, -38, 0, 0, 0, 101, 148, 151, 178, 184, 224, 226, 238, 274, 296, 302, 397, 397, 400, 403, 448, 580, 581, 587, 590, 592, 594, 943, 1003, 1031, 1037, 1044, 1051, 1140, 1147], "ζ = 1/4*": [-57, -56, -47, 51, 55, 81, 100, 146, 149, 157, 160, 211, 228, 234, 280, 305, 311, 393, 395, 402, 406, 450, 575, 577, 589, 592, 595, 598, 942, 1004, 1029, 1038, 1045, 1051, 1141, 1149], "ζ = 1/2": [-73, -71, -46, 99, 100, 106, 107, 112, 150, 151, 153, 157, 231, 240, 285, 312, 320, 390, 393, 403, 409, 451, 572, 573, 590, 594, 597, 601, 941, 1005, 1028, 1038, 1046, 1052, 1142, 1152]}}, "density_of_states": {"bin_width_cm-1": 100, "percent_of_modes": [7, 18, 15, 11, 7, 12, 4, 0, 0, 2, 16, 4, 0], "percent_imaginary": 2.3}, "mean_frequency_cm-1": null, "zero_point_energy_meV_per_atom": null, "vibrational_entropy_J_per_K_mol_atoms": null, "isochoric_heat_capacity_J_per_K_mol_atoms": null}, "ground_state": {"method": "r²SCAN+U", "program": "our DFT code", "energy_above_hull_meV_per_atom": 44, "magnetic_order": "antiferromagnetic"}, "notes_on_the_results": {"notes": ["For the interpolation, each force constant, apart from the dipoles' part, which is summed by Ewald's method, is shared among its pair's periodic images, with weights that fall as the seventh power of their distance, and the shares are then adjusted to meet Born and Huang's conditions of rotational invariance and zero stress. That leaves the modes at the superlattice's own wavevectors as they were calculated.", "There are imaginary modes at 6 of the 6 wavevectors that were calculated. The lowest calculated mode is 73i cm⁻¹ at q = (0, 0, 1/2). It has 57% of its kinetic energy on La and 43% on O, and moves the atoms mostly along b. O moves furthest. So the crystal would distort at 0 K, unless zero-point motion prevents it. Heat can make such a structure stable, which harmonic phonons can't show.", "The sums over the modes don't count as values, since they need every mode to be real. With every imaginary mode, which is 2.3% of all, taken as a real one of the same size, the sums over the zone give a mean frequency of 472 cm⁻¹, a zero-point energy of 87.7 meV per atom, and at 298 K an entropy of 18.8 and a heat capacity of 16.7 J/(K·mol of atoms). The lowest gap in the spectrum runs from 451 to 536 cm⁻¹.", "The forces are those of its calculated antiferromagnetic order at 0 K.", "Its d or f orbitals are ordered, and how its modes split depends on which of their states the search found.", "The dispersion's lines are in the reciprocal axes of the conventional cell, and run from Γ up to the wave that doubles the primitive cell. A point with * is interpolated, which is least sure for the lowest branches, and can make a real mode imaginary, or an imaginary one real. At ζ = 0 the longitudinal modes have their shift for that direction.", "The remaining notes are on the crystal's structure and ground state.", "The crystal's relaxation began in space group P-3m1 with 12 atoms in the primitive cell, and didn't keep that symmetry."]}, "run_times": {"this_property": ["Our DFT code, r²SCAN+U single point, 101 runs (spin-polarised): from 17 s (24 atoms, 72 k-points) to 3.0 min (48 atoms, 36 k-points) on 16 vCPUs (Intel Xeon), summing to 2.1 h.", "Our DFT code, PBEsol+U single point, 4 runs (24 atoms, spin-polarised): from 12 s (24 k-points, light settings) to 23 s (36 k-points) on 4 vCPUs (Intel Xeon), summing to 64 s.", "Our DFT code, PBEsol+U single point (24 atoms, 135 k-points, spin-polarised): 15 s on 16 vCPUs (Intel Xeon).", "Our DFT code, PBEsol+U search for the lowest filling of the orbitals, 2 runs (24 atoms, 12 k-points, spin-polarised, light settings): 11 s to 1.8 min each on 4 vCPUs (Intel Xeon).", "Our DFT code, PBEsol+U relaxation (24 atoms, 36 k-points, spin-polarised, 8 steps): 16 s on 16 vCPUs (Intel Xeon).", "Our DFT code, PBEsol+U single point with band energies, 3 runs (24 atoms, 135 k-points, spin-polarised): from 18 s (bands at 49 k-points) to 33 s (bands at 91 k-points) on 16 vCPUs (Intel Xeon), summing to 70 s.", "Our DFT code, PBEsol+U DFPT permittivity and Born charges with their ground state (24 atoms, 48 k-points, further k-points of its own for the field's response, spin-polarised): 1.9 min on 16 vCPUs (Intel Xeon).", "phonopy, phonon spectrum and thermal properties from given force constants (12 atoms): 18 s on 4 vCPUs (Intel Xeon).", "phonopy, phonon spectrum and thermal properties from given force constants (12 atoms): 51 s on 1 vCPU (Intel Xeon).", "phonopy, phonon density of states from given force constants (12 atoms): 21 s on 1 vCPU (Intel Xeon).", "phonopy, phonon dispersion from given force constants (12 atoms): 1 s on 1 vCPU (Intel Xeon).", "Together these used 35 vCPU-hours."]}}